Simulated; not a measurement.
{"material": "amorphous Al₆₁Sr₂₅Ti₁₄ oxide", "nominal_atomic_percent": {"Al": 24.95, "O": 59.1, "Sr": 10.22, "Ti": 5.73}, "how_its_cells_were_made": "The learned potential PET-MAD-S 1.6 cooled 6 melts of about 100 atoms (starting temperature 2900 to 3800 K) at 64 to 84 K/ps, with its pressure corrected to DFT's, to 45% of their starting temperature, and then to 300 K in a few ps. VASP, in r²SCAN+rVV10 without spin, then relaxed each glass's atoms and volume at 0 K. Springs kept the hot anions from pairing. So fast a quench leaves more disorder than a real glass has, and the composition may really crystallise or unmix.", "cells": 6, "density": {"method": "The volume that VASP's r²SCAN+rVV10 gave after the learned potential's quench.", "known_error": "It was 4% from the measured density (root mean square) in 45 oxide glasses and dense films.", "g_per_cm3": 3.54}, "thermal_conductivity": {"method": "Calculated by the harmonic theory of Allen and Feldman, in r²SCAN+rVV10 without spin, by our plane-wave PAW DFT code. That relaxed each cell's atoms again at its volume, to 0.003 eV/Å, and found its force constants by perturbation theory, at 500 eV and Γ. They were interpolated to 4×4×4 wavevectors, with the long-ranged forces of the Born charges. A mode's diffusivity sums its couplings to the others by the heat flux, and we gave that sum's delta function a Gaussian's standard deviation of 1.2 to 1.3 meV, which is four spacings of the lower half of the modes. The modes have Bose–Einstein statistics, and the structure is frozen at every temperature. Anharmonicity, the long free paths of sound waves, any electrons' heat and a film's interfaces are left out.", "known_error": "It usually reads low, and it failed its check on films. For about 55 bulk oxide glasses at room temperature, it gave a median 0.8 of the measured value, and 0.65 to 1.1 for eight in ten. About a quarter of those were measured as diffusivities, which we multiplied by our own heat capacities. For 19 oxide and nitride films the median was 0.8 too, but that range was 0.5 to 1.6, and it predicted the changes between one laboratory's films no better than assuming none. In–Zn and In–Ga–Zn oxides read 0.45 to 0.75, and no oxide of Hf or Zr could be checked. Other temperatures are nearly unchecked, and the cold values can be much lower still, as Si₃N₄'s was at 100 K.", "numerical_tests": "In tests on three to fourteen oxide cells each, other k-points, a higher cutoff or HSE06 moved the value at 300 K by under 2%. Twice the atoms moved Al₂O₃'s by 2%, and SiO₂'s by −1 ± 8%. VASP's force constants, with our own sum, agreed within 3% in two cells.", "cautions": ["Some of these results are doubtful; see the notes after them."], "at_300_k_w_per_m_k": 0.937, "its_standard_error_over_the_cells": 0.02, "by_cell_at_300_k_w_per_m_k": {"1": 0.885, "2": 0.985, "3": 0.901, "4": 0.925, "5": 0.982, "6": 0.941}, "thermal_diffusivity_at_300_k_mm2_per_s": 0.424, "by_temperature_w_per_m_k": {"100 K": 0.432, "150 K": 0.622, "200 K": 0.761, "250 K": 0.862, "300 K": 0.937, "400 K": 1.03, "500 K": 1.09, "600 K": 1.12}, "notes_on_the_results": {"cautions": ["In cell 1, some interpolated modes away from Γ are imaginary, and are left out."]}}, "minimum_thermal_conductivity": {"method": "Cahill and Pohl's formula, for comparison, with the speeds of sound from Voigt's averages of VASP's r²SCAN+rVV10 elastic constants. For those a learned potential proposed how the ions follow a strain.", "known_error": "For about 75 oxides and nitrides, the value at 300 K was a median 1.0 times the measured one, and 0.7 to 1.6 for eight in ten. Such cells' Young's moduli average about a fifth under the measured ones, so the speeds are probably a tenth low.", "longitudinal_and_transverse_speeds_km_per_s": [6.12, 3.27], "at_300_k_w_per_m_k": 1.1, "at_high_temperature_w_per_m_k": 1.3}, "thermodynamics": {"method": "Our harmonic sums over the same r²SCAN+rVV10 modes of our DFT code, at constant volume.", "known_error": "They weren't checked against measurements. They leave out anharmonicity, expansion, the glass transition and the configurational entropy.", "heat_capacity_j_per_g_k": {"100 K": 0.235, "150 K": 0.365, "200 K": 0.473, "250 K": 0.558, "300 K": 0.625, "400 K": 0.715, "500 K": 0.769, "600 K": 0.803}, "vibrational_entropy_at_300_k_j_per_k_and_mole_of_atoms": 17.1, "zero_point_energy_mev_per_atom": 79.8}, "vibrations": {"method": "Our sums over the same harmonic r²SCAN+rVV10 modes and Allen–Feldman diffusivities of our DFT code, with the cells pooled. A participation ratio is 1 where all atoms share a mode's energy equally.", "known_error": "They weren't checked against measurements. In four cells of various glasses, VASP's wavenumbers agreed within about 5 cm⁻¹ (root mean square). So small a cell describes the lowest band poorly, and overstates a localised mode's participation ratio.", "columns": ["per cent of the modes", "their mean diffusivity in mm²/s", "per cent of the conductivity at 300 K", "their mean participation ratio at Γ", "per cent of the infrared intensity at Γ, by the Born charges of every cell"], "by_wavenumber_per_cm": {"0 to 100": [6.9, 0.673, 15.6, 0.16, 1.0], "100 to 200": [15.2, 0.497, 24.6, 0.35, 4.0], "200 to 300": [15.6, 0.462, 21.6, 0.48, 5.8], "300 to 400": [14.2, 0.421, 16.1, 0.46, 11.1], "400 to 500": [10.7, 0.34, 8.5, 0.39, 10.1], "500 to 600": [9.6, 0.284, 5.3, 0.33, 14.1], "600 to 700": [9.3, 0.246, 3.7, 0.3, 19.8], "700 to 800": [8.4, 0.229, 2.4, 0.24, 17.8], "800 to 900": [7.0, 0.253, 1.8, 0.18, 12.5], "900 to 1000": [3.0, 0.184, 0.4, 0.09, 3.3], "1000 to 1100": [0.2, 0.036, 0.0, 0.02, 0.4]}}, "dielectric_response": {"method": "Perturbation theory in r²SCAN+rVV10 by our DFT code, on a shifted 2×2×2 mesh, with the ions' part from the harmonic modes at Γ. One soft mode can dominate that part in a cell, so these are medians over every cell.", "known_error": "These weren't themselves checked against measurements. In 356 oxide cells both constants were a median 2% above those of a method in VASP, whose static constant erred by about 25% against measured oxides. That one was 1.6 to 1.8 times too high for five of nine films with much La or Zr, and only 0.4 to 0.6 of the four highest measured constants, those of Nb₂O₅, SrTa₂O₆, LaLuO₃ and a bismuth borate.", "electronic_dielectric_constant": 3.06, "static_dielectric_constant": 10.7, "mean_born_charges_e": {"Al": 2.69, "O": -1.95, "Sr": 2.47, "Ti": 3.98}}, "run_times": ["r²SCAN+rVV10 relaxation, perturbation theory with a field and Allen–Feldman sums in our DFT code, 6 runs (98 to 103 atoms): 402 to 459 s each on 16 vCPUs (AMD EPYC)."]}